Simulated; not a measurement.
{"material": "amorphous SiO₂/largely crystalline HfO₂ with an oxide layer of 75% Sn and 25% W", "family": "dipole layers between amorphous silica and largely crystalline hafnia", "design": {"dopant": "Sn", "codopant": "W", "share": 25}, "added_cations_1e14_per_cm2": {"Sn": 5.44, "W": 1.81}, "method": "Learned potentials made this structure. NEP89 quenched the two films, and PET-MAD relaxed them, and then, with every mass set to 25 u, melted the middle of the stack at 5000 K, held it at 3200 K for 4.5 ps, cooled it to 1400 K in 9 ps and then to 100 K, and relaxed it. r²SCAN at 500 eV (PAW, Γ point, dipole correction) then relaxed it for up to 12 steps, towards 0.12 eV/Å. Atoms tagged 0 stayed where the potentials put them, and those tagged 2 moved as one body. The undoped stacks' and crystalline oxides' values were calculated beforehand in the DFT code, with the same PAW files. A threshold shift is the vacuum step of a blank, which is the same stack with a layer of HfO₂, less this stack's.", "check_against_measurements": "This method missed its check: for six elements, differences between mean shifts were 0.32 V off, where 0.25 was allowed and predicting no change gives 0.44. That supports a large change's direction, and not its size. The other quantities are unchecked. No measured shift was compared for Sn. No measured shift was compared for W.", "limits": "There is no silicon channel, gate metal or fixed charge, and the layer was put at the interface by hand. The potentials have no explicit long-range electrostatics. PET-MAD's energies favour large dipoles more than r²SCAN's do, so it probably exaggerates differences between layers. The slab's free faces can set its gap. The melt's height is fixed by an assumed volume for each oxide, which the added thickness mostly repeats.", "note": "This is one small glass. Its step scatters from glass to glass by 0.6 to 1.2 V, depending on the layer, so only the mean of many is a prediction. A state's shares are as the DFT code divides it among the atoms, and another division would give other shares.", "zero_of_the_shifts": "The blank only adds HfO₂ to HfO₂, which should shift nothing, yet its vacuum step lies 0.26 ± 0.05 V from that of the stack with no layer, for an unknown cause. So the zero of these shifts is unsure by about that much, and those from the blank were mostly more negative than the measured ones. This layer's mean shift is negative from the blank and positive from the stack with no layer, so the calculation doesn't show which way it moves a threshold.", "threshold_shift_of_all_cells_V": {"mean": -0.111, "standard_error": 0.076, "cells": 116, "mean_from_the_stack_with_no_layer": 0.153}, "r2SCAN": {"vacuum_step_hafnia_less_silica_eV": -1.464, "slab_gap_eV": 1.986, "highest_filled_state_shares": {"Si": 0.0, "O": 0.94, "Hf": 0.05, "W": 0.0, "Sn": 0.01}, "lowest_empty_state_shares": {"Si": 0.0, "O": 0.51, "Hf": 0.08, "W": 0.09, "Sn": 0.32}, "threshold_shift_V": -0.678, "largest_force_left_eV_per_angstrom": 0.237, "dopants": {"Sn": {"effective_coordination_number": 4.66, "oxygen_bond_angstrom": 2.016, "share_of_its_oxygens_on_Si": 0.36, "share_of_its_oxygens_on_Hf": 0.44}, "W": {"effective_coordination_number": 4.41, "oxygen_bond_angstrom": 1.833, "share_of_its_oxygens_on_Si": 0.18, "share_of_its_oxygens_on_Hf": 0.55}}, "Si_O_Si_bridges": 42, "oxygens_on_one_Si": 12, "O_O_bonds": 0}, "structure_from_the_learned_potentials": {"cell_angstrom": [10.5, 10.5, 30.0], "elements": "Si Si O O O Si O Si Si O O Si O O Si O O O O O O Si O O Si Si Si Si O O O Si O O O O Si O Si O O O O O Si O O O Si O O Si O Si O O Si O O O Si O Si O O O O O Si O Si O Hf O Hf O O O O O O O O O Hf Hf Hf Hf O O O O O O O Hf Hf Hf O O O O O Hf Hf O O O O Hf O Hf O O O Hf O Hf Hf O Hf O O Hf O O O O Hf Hf Hf O Hf O O O O O Hf O Hf O O O O W Sn O O O O O O O W O Sn Sn O O O O Sn Sn O Sn O O O O", "tags": "11010011101110000100101101000010011000100000001101111100010111110011101111111111112121212122211211222122222122221212212212121221212111212111122211111111111111111111111111", "positions_angstrom": [[9.163, 4.814, 13.04], [5.748, 7.555, 9.662], [6.332, 1.3, 5.354], [4.147, 4.724, 12.333], [5.314, 8.679, 8.561], [4.929, 1.329, 6.208], [6.317, 4.328, 11.131], [7.773, 3.819, 10.673], [0.55, 9.618, 14.737], [9.841, 3.925, 7.081], [1.964, 5.364, 13.364], [8.992, 1.096, 14.824], [1.491, 3.266, 11.755], [1.359, 10.039, 5.6], [8.41, 9.022, 7.548], [3.289, 8.158, 5.781], [5.456, 6.79, 6.577], [5.688, 2.784, 13.37], [3.045, 9.826, 7.793], [9.927, 9.384, 7.119], [4.55, 6.611, 10.139], [8.284, 3.799, 7.543], [2.201, 1.173, 10.505], [10.181, 1.425, 11.177], [10.483, 0.13, 6.246], [9.258, 7.755, 13.122], [7.74, 1.018, 6.128], [6.879, 6.454, 7.272], [4.402, 2.863, 6.288], [0.426, 1.409, 7.116], [3.045, 7.284, 12.362], [3.821, 6.833, 6.56], [3.861, 0.31, 5.517], [4.478, 2.436, 11.039], [2.962, 2.485, 14.548], [8.003, 7.577, 6.943], [0.567, 2.962, 7.507], [3.082, 6.84, 8.038], [0.979, 2.261, 10.608], [7.867, 2.301, 7.115], [8.279, 9.181, 9.14], [9.19, 0.723, 5.374], [6.716, 6.516, 8.891], [3.444, 5.372, 5.933], [4.472, 10.071, 8.567], [1.948, 3.514, 6.933], [7.708, 2.243, 10.99], [4.366, 10.452, 10.119], [2.856, 9.693, 6.163], [8.101, 8.011, 14.196], [8.945, 4.599, 11.441], [3.456, 5.811, 9.248], [6.495, 8.278, 10.872], [8.686, 1.235, 11.746], [8.104, 3.951, 9.134], [0.556, 2.949, 9.125], [3.469, 4.04, 6.883], [10.475, 8.794, 13.451], [7.447, 10.14, 6.91], [1.9, 5.433, 20.748], [5.176, 3.548, 11.972], [3.887, 0.484, 12.68], [2.89, 5.694, 12.019], [9.834, 6.255, 13.261], [3.98, 4.497, 8.388], [5.157, 0.792, 7.741], [2.402, 5.492, 10.444], [8.083, 10.284, 11.486], [3.7, 1.006, 11.164], [7.414, 4.981, 6.847], [7.989, 8.897, 10.719], [8.959, 7.894, 11.519], [7.572, 1.719, 20.234], [0.306, 8.68, 18.831], [7.64, 9.02, 19.934], [8.762, 2.481, 15.664], [8.882, 0.139, 20.172], [9.281, 2.878, 20.916], [8.45, 1.479, 13.335], [6.263, 0.109, 19.976], [9.252, 7.05, 16.953], [5.929, 8.315, 21.019], [2.349, 9.598, 24.638], [9.749, 5.447, 20.623], [2.346, 2.914, 23.112], [5.88, 0.367, 17.594], [5.846, 8.163, 23.118], [7.62, 5.564, 20.776], [4.097, 6.759, 22.632], [1.006, 3.289, 18.625], [9.348, 9.594, 24.642], [7.596, 9.281, 22.825], [2.346, 1.538, 24.584], [2.512, 8.015, 17.387], [10.368, 9.048, 16.131], [4.099, 0.248, 24.209], [3.969, 5.548, 20.656], [4.584, 7.195, 17.187], [2.347, 6.788, 24.587], [0.597, 9.281, 22.822], [0.6, 6.76, 22.631], [7.69, 6.997, 19.365], [0.597, 4.031, 22.819], [5.847, 2.914, 23.112], [7.598, 0.247, 24.21], [2.345, 4.346, 24.639], [7.595, 6.761, 22.631], [4.525, 1.727, 18.352], [4.096, 1.51, 22.628], [7.597, 5.498, 24.211], [0.599, 1.509, 22.626], [9.347, 2.914, 23.112], [5.058, 10.41, 15.746], [5.848, 4.342, 24.641], [5.802, 5.34, 21.373], [4.097, 5.498, 24.213], [7.598, 1.51, 22.627], [5.483, 3.6, 17.921], [0.598, 5.497, 24.21], [9.348, 6.784, 24.585], [0.566, 7.136, 20.419], [4.097, 4.032, 22.824], [5.886, 2.55, 21.033], [9.347, 8.164, 23.116], [2.285, 2.795, 21.047], [4.1, 9.284, 22.821], [9.347, 1.534, 24.581], [0.07, 0.678, 14.655], [2.348, 8.164, 23.115], [4.2, 8.915, 20.115], [0.598, 0.248, 24.208], [9.269, 4.315, 17.672], [4.026, 1.94, 20.36], [0.769, 6.233, 18.486], [5.846, 9.592, 24.646], [7.551, 9.512, 17.934], [9.348, 4.344, 24.639], [5.611, 2.385, 15.972], [8.132, 8.572, 16.139], [10.062, 3.643, 13.635], [0.599, 3.893, 20.497], [5.848, 1.532, 24.579], [7.598, 4.032, 22.822], [5.844, 6.783, 24.587], [0.921, 3.409, 15.844], [0.812, 7.536, 17.251], [0.37, 0.213, 19.493], [7.708, 4.744, 13.741], [3.268, 0.135, 20.228], [2.338, 8.112, 20.966], [1.134, 6.76, 15.608], [6.612, 7.275, 16.77], [7.09, 1.992, 18.32], [4.851, 9.164, 18.22], [10.386, 3.011, 17.218], [6.983, 4.566, 19.102], [1.487, 3.448, 13.786], [7.832, 5.824, 17.655], [6.873, 4.512, 16.532], [2.125, 9.349, 14.676], [8.062, 10.486, 15.472], [4.539, 5.235, 17.325], [2.533, 7.411, 14.271], [4.471, 1.272, 14.461], [9.355, 8.138, 21.031], [7.021, 3.391, 14.949], [10.128, 1.275, 17.641], [4.188, 3.917, 19.565], [4.122, 7.19, 15.297], [4.16, 6.956, 19.331]]}, "structure_after_r2SCAN": {"cell_angstrom": [10.5, 10.5, 30.0], "elements": "Si Si O O O Si O Si Si O O Si O O Si O O O O O O Si O O Si Si Si Si O O O Si O O O O Si O Si O O O O O Si O O O Si O O Si O Si O O Si O O O Si O Si O O O O O Si O Si O Hf O Hf O O O O O O O O O Hf Hf Hf Hf O O O O O O O Hf Hf Hf O O O O O Hf Hf O O O O Hf O Hf O O O Hf O Hf Hf O Hf O O Hf O O O O Hf Hf Hf O Hf O O O O O Hf O Hf O O O O W Sn O O O O O O O W O Sn Sn O O O O Sn Sn O Sn O O O O", "tags": "11010011101110000100101101000010011000100000001101111100010111110011101111111111112121212122211211222122222122221212212212121221212111212111122211111111111111111111111111", "positions_angstrom": [[8.997, 4.744, 13.044], [5.731, 7.546, 9.654], [6.332, 1.3, 5.354], [4.036, 4.792, 12.316], [5.314, 8.679, 8.561], [4.929, 1.329, 6.208], [6.19, 4.28, 11.08], [7.624, 3.725, 10.612], [0.335, 9.706, 14.59], [9.841, 3.925, 7.081], [1.821, 5.436, 13.28], [8.763, 1.197, 14.61], [1.412, 3.252, 11.725], [1.359, 10.039, 5.6], [8.41, 9.022, 7.548], [3.289, 8.158, 5.781], [5.456, 6.79, 6.577], [5.479, 2.809, 13.335], [3.045, 9.826, 7.793], [9.927, 9.384, 7.119], [4.534, 6.599, 10.143], [8.284, 3.799, 7.543], [2.062, 1.12, 10.481], [10.043, 1.482, 11.127], [10.483, 0.13, 6.246], [9.153, 7.697, 13.024], [7.74, 1.018, 6.128], [6.879, 6.454, 7.272], [4.402, 2.863, 6.288], [0.426, 1.409, 7.116], [2.874, 7.368, 12.258], [3.821, 6.833, 6.56], [3.861, 0.31, 5.517], [4.274, 2.474, 11.018], [2.71, 2.466, 14.57], [8.003, 7.577, 6.943], [0.567, 2.962, 7.507], [3.082, 6.84, 8.038], [0.886, 2.248, 10.581], [7.867, 2.301, 7.115], [8.279, 9.181, 9.14], [9.19, 0.723, 5.374], [6.716, 6.516, 8.891], [3.444, 5.372, 5.933], [4.472, 10.071, 8.567], [1.948, 3.514, 6.933], [7.501, 2.119, 10.772], [4.318, 10.479, 10.108], [2.856, 9.693, 6.163], [7.975, 8.06, 14.042], [8.786, 4.406, 11.482], [3.444, 5.809, 9.232], [6.461, 8.291, 10.866], [8.536, 1.253, 11.627], [8.104, 3.951, 9.134], [0.556, 2.949, 9.125], [3.469, 4.04, 6.883], [10.431, 8.682, 13.366], [7.447, 10.14, 6.91], [1.338, 5.715, 20.621], [5.007, 3.578, 11.92], [3.722, 0.478, 12.623], [2.788, 5.767, 11.955], [9.669, 6.191, 13.219], [3.98, 4.497, 8.388], [5.157, 0.792, 7.741], [2.345, 5.506, 10.39], [8.108, 10.223, 11.546], [3.564, 1.006, 11.103], [7.414, 4.981, 6.847], [7.961, 8.879, 10.694], [8.924, 7.82, 11.422], [7.092, 1.988, 20.094], [-0.101, 8.927, 18.686], [7.149, 9.236, 19.718], [8.546, 2.497, 15.607], [8.631, 0.456, 19.908], [8.704, 3.205, 20.723], [8.223, 1.692, 13.171], [5.932, 0.358, 19.778], [8.831, 7.295, 16.895], [5.27, 8.645, 20.77], [1.735, 9.872, 24.395], [9.161, 5.758, 20.332], [1.733, 3.188, 22.87], [5.523, 0.585, 17.453], [5.233, 8.437, 22.875], [7.049, 5.823, 20.583], [3.484, 7.033, 22.389], [0.452, 3.548, 18.526], [8.735, 9.868, 24.4], [6.983, 9.555, 22.582], [1.733, 1.812, 24.342], [2.086, 8.284, 17.214], [10.055, 9.195, 15.956], [3.486, 0.522, 23.967], [3.387, 5.785, 20.451], [4.203, 7.465, 17.05], [1.734, 7.062, 24.345], [-0.016, 9.555, 22.579], [-0.014, 7.034, 22.388], [6.99, 7.235, 19.142], [-0.017, 4.305, 22.577], [5.234, 3.189, 22.87], [6.985, 0.521, 23.968], [1.731, 4.62, 24.396], [6.982, 7.035, 22.389], [4.085, 1.891, 18.233], [3.482, 1.784, 22.386], [6.984, 5.772, 23.968], [-0.014, 1.783, 22.384], [8.734, 3.188, 22.869], [4.846, 10.419, 15.62], [5.235, 4.616, 24.399], [5.213, 5.56, 21.103], [3.483, 5.772, 23.97], [6.985, 1.784, 22.385], [5.085, 3.787, 17.813], [-0.016, 5.771, 23.967], [8.734, 7.059, 24.342], [0.006, 7.396, 20.216], [3.484, 4.306, 22.582], [5.284, 2.767, 20.75], [8.734, 8.438, 22.874], [1.66, 3.056, 20.818], [3.487, 9.558, 22.578], [8.734, 1.808, 24.338], [-0.182, 0.738, 14.406], [1.735, 8.438, 22.872], [3.518, 9.142, 19.894], [-0.015, 0.522, 23.966], [8.903, 4.539, 17.24], [3.378, 2.248, 20.103], [0.363, 6.464, 18.336], [5.233, 9.866, 24.404], [7.148, 9.734, 17.725], [8.734, 4.618, 24.397], [5.326, 2.402, 15.928], [7.742, 8.745, 15.915], [9.943, 3.625, 13.672], [0.0, 4.219, 20.336], [5.235, 1.806, 24.337], [6.984, 4.306, 22.58], [5.231, 7.057, 24.345], [0.734, 3.588, 15.839], [0.431, 7.694, 17.032], [0.037, 0.316, 19.228], [7.56, 4.751, 13.777], [2.052, 0.448, 19.675], [1.721, 8.434, 20.759], [0.791, 6.838, 15.479], [6.219, 7.493, 16.511], [6.689, 2.242, 18.157], [4.376, 9.44, 18.11], [10.024, 3.168, 17.014], [6.626, 4.718, 18.93], [1.366, 3.521, 13.697], [7.382, 6.019, 17.455], [6.411, 4.669, 16.357], [1.918, 9.486, 14.609], [7.77, 10.608, 15.183], [4.284, 5.549, 17.393], [2.194, 7.527, 14.103], [4.236, 1.282, 14.357], [8.757, 8.388, 20.779], [6.75, 3.42, 14.908], [10.1, 1.346, 17.542], [3.566, 4.106, 19.361], [3.716, 7.221, 15.209], [3.524, 7.282, 19.19]]}, "run_times": ["melt and quench of 2 cells with the learned potential PET-MAD, 64 runs (170 atoms): 2,104 to 5,144 s each on 4 vCPUs (AMD EPYC, Intel Xeon).", "r²SCAN relaxation, 128 runs (170 atoms): 124 to 938 s each on 16 vCPUs (AMD EPYC, Intel Xeon).", "HSE06 single point, 3 runs (170 atoms): 432 to 1,078 s each on 16 vCPUs (AMD EPYC, Intel Xeon)."]}